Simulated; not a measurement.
{"formula": "MgPt9Ga2", "space_group": "P4/mmm", "property": "orbital make-up of the electronic states", "method": {"name": "r²SCAN, with Löwdin's projections of the states", "program": "our DFT code", "known_error": "In our tests on 61 crystals, our DFT code and VASP agreed within 0.05 eV on a centre and 1 point on a share nine times in ten, but another choice of orbitals often changes a share by 10 to 60% of itself, and typically moves a centre by 0.1 eV, or by 0.3 for an early metal's d and 0.7 for a metal's p."}, "notes": ["Our DFT code projects the states on free atoms' orbitals, made orthogonal by Löwdin's method, and our own script averages over energy, so counts and shares are approximate.", "A shell's centre is the mean energy of the middle 80% of its filled states, over all its element's atoms, and its marks are the means around their 10% and 90% points. Its count includes its share of the bonds, so a formally empty shell has one too.", "Energies are from the Fermi level, and states are counted down to −12 eV, or −17 for Ga 4s and Ga 4p. A shell may have gaps between its marks, so its centre is a mean and needn't be a level. Weight in a distant band can pull a mark far out, and the centre too.", "Densities of states are of both spins, and are converged to about 5%, except beside narrow peaks and in dips. Those at the Fermi level are averaged over about 0.1 eV, so beside a steep edge they take in its tail.", "The rest of the states lies in shells that aren't named, such as most elements' outer s, or in no orbital, as between the atoms. Most metals' empty p shells aren't projected on, so their neighbours' counts and shares take in part of that weight.", "These states are calculated without spin–orbit coupling, which would split Pt 5d."], "structure": {"cell": {"a": 3.915, "c": 11.743}, "sites": [["Mg", "1a", 0, 0, 0], ["Pt", "1c", 0.5, 0.5, 0], ["Pt", "2e", 0, 0.5, 0.5], ["Pt", "2h", 0.5, 0.5, 0.3345], ["Pt", "4i", 0, 0.5, 0.1688], ["Ga", "2g", 0, 0, 0.334]], "relaxed_in": "r²SCAN", "starting_structure": "a calculated one, made by putting other elements into a structure from the Materials Project or the Crystallography Open Database and relaxing it with the learned potential PET-OMat"}, "values": {"filled_shells": {"Pt 5d": {"electrons_per_atom": 9.0, "centre_eV": -3.4, "lower_mark_eV": -5.9, "upper_mark_eV": -1.1}, "Ga 4s": {"electrons_per_atom": 1.3, "centre_eV": -6.64, "lower_mark_eV": -9.7, "upper_mark_eV": -0.6}, "Ga 4p": {"electrons_per_atom": 2.1, "centre_eV": -4.97, "lower_mark_eV": -7.8, "upper_mark_eV": -1.6}}, "states_at_the_fermi_level_per_eV_per_atom": 0.72, "mean_states_per_eV_per_atom_in_ranges_from_the_fermi_level": {"−1.5 to 0 eV": 0.85, "−0.3 to 0 eV": 0.67, "0 to 0.3 eV": 0.64, "0 to 1.5 eV": 0.27}, "shares_at_the_fermi_level_percent": {"Pt 5d": 85, "Ga 4s": 3, "Ga 4p": 3, "the rest": 10}, "states_at_the_fermi_level_per_eV_per_atom_of_its_element": {"Pt 5d": 0.81, "Ga 4s": 0.11, "Ga 4p": 0.11}}, "ground_state": {"method": "r²SCAN", "program": "our DFT code", "energy_above_hull_meV_per_atom": 14, "magnetic_order": "none"}, "notes_on_the_results": {"notes": ["Within 1.5 eV of the Fermi level the density of states, per eV and atom and averaged over about 0.1 eV, is highest (1.59) at the lower end of that range. Within 1.5 eV of the Fermi level it is lowest (0.058) at +0.95 eV."]}, "run_times": {"this_property": ["Our DFT code, r²SCAN single point with density of states (12 atoms, 243 k-points, 1,734-point k-mesh for the density of states): 21 s on 16 vCPUs (AMD EPYC)."]}}